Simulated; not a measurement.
{"formula": "LiPd2Ge", "space_group": "Fm-3m", "property": "relaxed structure and ground state", "method": {"name": "rVV10", "program": "VASP 6.6.1", "in_general": "The crystal is relaxed with density functional theory in VASP, a plane-wave PAW code, using rVV10, a nonlocal van der Waals functional, with spin. DFT starts from a learned potential's guess (PET-MAD or PET-OMat) where that lies near the starting structure, and from the starting structure too where the guess goes far. A few collinear magnetic orders are tried wherever a moment survives, and the relaxation keeps the starting symmetry unless such an order lowers it. All this is at 0 K, for perfectly ordered crystals, without zero-point energy, spin–orbit coupling or a Hubbard U. VASP gives the energies, forces and stresses, and our own optimiser moves the atoms and the cell, with the stress corrected for the finite cutoff."}, "values": {"volume_Å3_per_atom": 14.41, "density_g_per_cm3": 8.42, "formation_energy_eV_per_atom": -0.55, "band_gap_eV": 0.0, "magnetic_order": "none"}, "structure": {"cell": {"a": 6.132}, "sites": [["Li", "4a", 0, 0, 0], ["Pd", "8c", 0.25, 0.25, 0.25], ["Ge", "4b", 0.5, 0.5, 0.5]], "relaxed_in": "rVV10", "starting_structure": "a calculated one from the Materials Project", "before_relaxation": {"space_group": "Fm-3m", "cell": {"a": 6.024}, "sites": [["Li", "4a", 0, 0, 0], ["Pd", "8c", 0.25, 0.25, 0.25], ["Ge", "4b", 0.5, 0.5, 0.5]]}}, "notes_on_the_results": {"notes": ["Relaxed LiPd₂Ge: space group Fm-3m, 4 atoms in the primitive cell, 14.41 Å³ per atom, 8.42 g/cm³", "Neighbours: Li has 8 Pd at 2.66 Å and 6 Ge at 3.07 Å. Pd has 4 Li at 2.66 Å, 4 Ge at 2.66 Å and 6 Pd at 3.07 Å. Ge has 8 Pd at 2.66 Å and 6 Li at 3.07 Å.", "Formation energy: −0.550 eV per atom, from bcc Li (space group Im-3m), fcc Pd (space group Fm-3m, ferromagnetic in rVV10, unlike the real metal) and Ge (space group Fd-3m).", "Magnetism: no moments. No lower state came from starting with parallel or opposed spins.", "Band gap (rVV10): none, so it is a metal. The density of states at the Fermi level, averaged over about 0.1 eV, is 0.48 per eV per atom."]}, "run_times": {"this_calculation": ["VASP, rVV10 single point, 9 runs (light settings): from 17 s (4 atoms, 432 k-points) to 1.9 min (8 atoms, 256 k-points, spin-polarised) on 16 vCPUs, summing to 7.5 min.", "The learned potential PET-OMat, finite-difference Hessian to precondition DFT's relaxation, 2 runs (4 atoms): 8 to 9 s each on 4 vCPUs (Intel Xeon).", "VASP, rVV10 relaxation, 2 runs (4 atoms, 3 steps): 56 s (7×7×7 k-mesh) and 98 s (12×12×12 k-mesh) on 16 vCPUs (AMD EPYC).", "VASP, rVV10 single point with band energies (4 atoms, 9×9×9 k-mesh, bands at 72 k-points): 40 s on 16 vCPUs (AMD EPYC).", "Together these used 2.9 vCPU-hours."]}}